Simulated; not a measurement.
{"formula": "BaPd3In2", "space_group": "Cmcm", "property": "Bader charges", "method": {"name": "r²SCAN, with Bader's analysis of the density", "program": "our DFT code", "known_error": "In our tests on over 100 crystals, our DFT code's and VASP's mean charges of an element differed by 0.01 e in the median, and by about 0.3 e at most, in perchlorates, where our DFT code's match a calculation with all the electrons."}, "notes": ["Sites are numbered by element in the order of the structure's list, and are given only where an element's atoms differ by 0.05 e or more.", "A Bader charge is not an oxidation state: in a salt it's usually smaller, and in an alloy it also counts how the atoms share the space.", "Our own script averages the atoms' charges, and gives any maximum of the density on a bond between two like atoms of a non-metal or metalloid to those atoms.", "Electrons between the atoms, as in an electride, count as an atom's unless the density has a maximum there."], "caution": "The crystal's structure or ground state is in some doubt; see the notes after the results.", "values": {"mean_charges_e": {"Ba": 1.33, "Pd": -0.7, "In": 0.39}, "charges_of_unlike_sites_e": {"Pd1": -0.66, "Pd2": -0.72}, "mean_basin_volumes_Å3": {"Ba": 28.8, "Pd": 23.8, "In": 20.1}}, "structure": {"cell": {"a": 10.904, "b": 8.739, "c": 5.898}, "sites": [["Ba", "4c", 0, 0.1918, 0.25], ["Pd", "4c", 0, 0.5749, 0.25], ["Pd", "8g", 0.1974, 0.7706, 0.25], ["In", "8e", 0.294, 0, 0]], "relaxed_in": "r²SCAN", "starting_structure": "a calculated one from the Alexandria database"}, "ground_state": {"method": "r²SCAN", "program": "our DFT code", "energy_above_hull_meV_per_atom": 59, "magnetic_order": "none"}, "notes_on_the_results": {"notes": ["The remaining notes are on the crystal's structure and ground state.", "The crystal lies 59 meV per atom above another structure of this formula, one from our own calculations in space group P6mm."]}, "run_times": {"this_property": ["Our DFT code, r²SCAN single point with Bader charges (12 atoms, 336 k-points): 20 s on 16 vCPUs (Intel Xeon)."]}}